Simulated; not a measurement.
{"formula": "Ba2CuOsO6", "space_group": "I4/mmm", "property": "Bader charges", "method": {"name": "r²SCAN+U (U = 3 eV on Cu), with Bader's analysis of the density", "program": "our DFT code", "known_error": "In our tests on over 100 crystals, our DFT code's and VASP's mean charges of an element differed by 0.01 e in the median, and by about 0.3 e at most, in perchlorates, where our DFT code's match a calculation with all the electrons."}, "notes": ["A Bader charge is not an oxidation state: in a salt it's usually smaller, and in an alloy it also counts how the atoms share the space.", "Our own script averages the atoms' charges, and gives any maximum of the density on a bond between two like atoms of a non-metal or metalloid to those atoms.", "Electrons between the atoms, as in an electride, count as an atom's unless the density has a maximum there.", "The values leave out spin–orbit coupling.", "The remaining notes are on the crystal's structure and ground state.", "The magnetic orders were compared without spin–orbit coupling, which is strong on Os, and can change which is lowest.", "r²SCAN+U can choose the wrong magnetic order, or give one to a crystal that really has none."], "caution": "The crystal's structure or ground state is in some doubt; see the notes after the results.", "structure": {"cell": {"a": 5.57, "c": 8.584}, "sites": [["Ba", "4d", 0, 0.5, 0.25], ["Cu", "2a", 0, 0, 0], ["Os", "2b", 0, 0, 0.5], ["O", "4e", 0, 0, 0.2782], ["O", "8h", 0.2543, 0.2543, 0]], "relaxed_in": "r²SCAN+U (U = 3 eV on Cu)", "starting_structure": "a calculated one from the Materials Project"}, "values": {"mean_charges_e": {"Ba": 1.61, "Cu": 1.26, "Os": 2.5, "O": -1.16}, "mean_basin_volumes_Å3": {"Ba": 21.1, "Cu": 9.1, "Os": 9.8, "O": 12.0}}, "ground_state": {"method": "r²SCAN+U", "program": "our DFT code", "energy_above_hull_meV_per_atom": 10, "magnetic_order": "ferromagnetic", "kind_of_order_is_decided_in_this_method": false}, "notes_on_the_results": {"notes": ["The remaining notes are on the crystal's structure and ground state.", "The crystal's relaxation began in space group I4/m with 10 atoms in the primitive cell, and ended within 0.03 Å of the higher symmetry of space group I4/mmm.", "The magnetic order is undecided, since the lowest states are too close to rank with confidence.", "The crystal comes out as a metal with its U, which suits insulators: a U favours moments, and an order of charges or orbitals that would open a gap can be missed."]}, "run_times": {"this_property": ["Our DFT code, r²SCAN+U single point with Bader charges (10 atoms, 9×9×9 k-mesh, spin-polarised): 23 s on 16 vCPUs (AMD EPYC)."]}}